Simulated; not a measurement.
{"title": "Diffusion of In through hexagonal VN, by N vacancies", "series": ["Guests in hexagonal VN, on the N site", "In in conducting nitrides, on a non-metal's site"], "method": "Plane-wave PAW DFT in our DFT code, in a neutral periodic cell of the ideal crystal, of fixed size, at 0 K, with no zero-point energy or spin–orbit coupling. The learned potential PET-OMat-S 1.0 proposed starting structures, and gives none of the values. r²SCAN relaxed them with quicker settings: a 2×2×2 k-mesh, a smearing of 0.2 eV, coarser grids, larger cores for a host's late metals, and plane waves that fade out around 390 eV. r²SCAN's energies are single points at those structures, on a 6×6×6 mesh (interpolated from a coarser one) with that cutoff at 510 eV and a search for lower electronic and magnetic states, and are extrapolated from a smearing of 0.1 eV to none. PBEsol, RPBE and optB86b-vdW gave single points on the coarse mesh, with spin only where r²SCAN has moments and with those structures stretched to each one's own lattice, and take r²SCAN's correction for the mesh.", "search": "The potential found 13 forms and tried 80 paths between them. r²SCAN then made 18 relaxations, screened the saddles that could matter by single points, and made 19 climbing-image elastic bands, from bent starts. No saddle's vibrations were calculated. The search allows one vacancy, within 4.8 Å of the guest, and at most one host atom on a wrong site, so it leaves out clusters of vacancies. This is diffusion through the perfect lattice, while in a real film grain boundaries are often much faster.", "definitions": "The migration barrier is the highest saddle of the lowest path found on which the guest can travel without end, over the defect's lowest form. The pair has to travel as a whole, so the vacancy must also get round the guest, or leave it and come back. A binding energy is positive where the two attract. The activation energies are the highest saddle over the lone guest on its site, with and without the cost of making the vacancy, and hold at low temperature while few guests are paired. But where a vacancy costs less than the binding energy, most guests on these sites are paired in equilibrium, so the one with equilibrium vacancies counts from the pair, and equals the migration barrier. Clusters aren't allowed for. A guest that prefers another sort of site has to pay that difference too. A removed host atom goes to a reservoir at either of two limits. Each is where the host meets that pure element (body-centred cubic V; N₂ gas) or, if that comes first, where the other element's vacancies cost nothing. Each method has its own limits, which are named as in r²SCAN. These are outer bounds, which ignore antisites, the host's other compounds and any that the guest would form. A relaxation volume is by how much the defect would swell the crystal at a fixed shape (which the bulk modulus also assumes), and directions are on the conventional cell's three axes.", "known_errors": "Against measurements, the main method's activation energies with equilibrium vacancies, taken at a pure element's chemical potential or midway between the two and not at these records' narrower limits, were 51% off on average (2.25 eV, and at worst 101% too high, for Mo in MoSi₂) for 10 cases in TiC, ZrC, NbC, NiAl, MoSi₂, TiSi₂, CoSi₂ and TiN, and 9 were too high. That misses our mark for the values. The other functionals erred alike. The cell's size and the search's limits explain a part. The rest, which wasn't tested, is probably that real samples are off stoichiometry, and diffuse by clusters of defects or along boundaries. So diffusion in a real film may be many decades faster. The barrier wasn't checked apart from the other terms. In tests, a final mesh 1.6 times as dense moved 9 barriers by 0.01 eV on average (0.4% of their size, and 0.03 eV at most), and 21 vacancies' formation energies by 0.03 eV on average (1.4% of their size, and 0.13 eV at most). Cells of twice the size moved 14 barriers by 0.09 eV on average (3.0% of their size, and 0.39 eV at most), and 12 vacancies' formation energies by 0.07 eV on average (2.3% of their size, and 0.29 eV at most). VASP in our DFT code's place moved 7 barriers by 0.01 eV on average (0.3% of their size, and 0.02 eV at most), and 4 vacancies' formation energies by 0.01 eV on average (0.3% of their size, and 0.02 eV at most). The search can miss a lower path or form. Of 53 routes that a test searched again, twice as hard and with other potentials, 4 ended with a saddle or a resting form over 0.1 eV lower, and 2 with one that much higher, by up to 23% of the barrier. Binding energies are less sure in proportion. The denser mesh moved 7 of them by 0.03 eV on average (9% of their size, and 0.06 eV at most), and the larger cells moved 10 by 0.04 eV (10%, and 0.14 eV at most).", "doubts": ["Some of these results are doubtful; see the notes after them."], "host": {"name": "hexagonal VN", "structure": "WC type", "space_group": "P-6m2 (187)", "r²SCAN lattice constants, Å": [2.728, 2.728, 2.633], "r²SCAN bulk modulus, GPa": 359, "supercell": "128 sites, at least 10.53 Å from their images", "formation energy, eV per atom": {"r²SCAN": -1.35, "PBEsol": -1.38, "RPBE": -0.97, "optB86b-vdW": -1.37}, "r²SCAN mean Bader charges, e": {"V": 1.49, "N": -1.49}, "r²SCAN chemical potentials, in eV from the pure elements'": {"V-rich": {"V": 0.0, "N": -2.71}, "N-rich": {"V": -2.71, "N": 0.0}}}, "values": {"migration barrier, eV": {"PBEsol": 3.66, "RPBE": 3.4, "optB86b-vdW": 3.6}, "vacancy's formation energy, eV": {"against pure N": {"r²SCAN": 3.87, "RPBE": 2.97, "optB86b-vdW": 3.9}, "V-rich": {"r²SCAN": 1.16, "PBEsol": 1.15, "RPBE": 1.02, "optB86b-vdW": 1.16}, "N-rich": {"r²SCAN": 3.87, "RPBE": 2.97, "optB86b-vdW": 3.9}}, "activation energy with equilibrium vacancies, eV": {"V-rich": {"PBEsol": 3.66, "RPBE": 3.4, "optB86b-vdW": 3.6}, "N-rich": {"PBEsol": 6.35, "RPBE": 5.21, "optB86b-vdW": 6.28}}, "binding energy of the lowest pair, eV": {"PBEsol": 1.22, "RPBE": 1.16, "optB86b-vdW": 1.22}, "activation energy at a fixed concentration of vacancies, eV": {"PBEsol": 2.44, "RPBE": 2.25, "optB86b-vdW": 2.38}, "r²SCAN binding energy of a pair 4.72 Å apart, partly with the quicker settings, eV": 0.02, "the path's highest hop that moves the guest": {"in which": "the guest moves 2.27 Å", "its top over the lowest pair, eV": {"r²SCAN": 1.96, "PBEsol": 2.05, "RPBE": 1.89, "optB86b-vdW": 2.01}}, "directions": "That barrier is for travel within the (0 0 1) plane or any equivalent. A vacancy that goes further than 4.8 Å from the guest wasn't tried, and might open more directions at that barrier.", "migration barrier in all three dimensions (an upper bound), eV": {"r²SCAN": 4.08, "PBEsol": 4.19, "RPBE": 3.68, "optB86b-vdW": 4.07}}, "rates": {"about": "Each is log₁₀ of a rate in s⁻¹, as ν exp(−E/kT) with that functional's energy. ν is 12 THz, the frequency in a sine-shaped well of the limiting hop's r²SCAN height, length and mass. That leaves out the entropy and the number of equivalent hops, which can add two or more decades, and an error of 0.1 eV is 0.75 decades at 400 °C.", "one pair's passages over the highest saddle": {"100 °C": {"r²SCAN": -39.7, "PBEsol": -36.4, "RPBE": -32.9, "optB86b-vdW": -35.5}, "400 °C": {"r²SCAN": -16.2, "PBEsol": -14.3, "RPBE": -12.4, "optB86b-vdW": -13.9}, "800 °C": {"r²SCAN": -5.3, "PBEsol": -4.1, "RPBE": -2.9, "optB86b-vdW": -3.8}}}, "the lowest form, in r²SCAN": {"form": "The guest is on a site of V, 0.31 Å from its centre. Empty or shared sites: N (1.8 Å from the guest), N (1.9 Å from the guest). An atom of V (2.6 Å from the guest) lies off the sites, 2.07 Å from an atom of N.", "guest's nearest atoms' distances, Å": {"N": [2.25, 2.25, 2.33, 2.33], "V": [2.58, 2.66, 2.69, 2.72, 2.72, 2.79, 2.79]}, "guest's Bader charge, e": 0.61, "guest's Bader volume, Å³": 14.6, "guest's moment, μB": -0.01, "relaxation volume, Å³": 17.5, "atoms around the guest (x y z from it, Å)": "N 0.26 1.79 -1.35; N 1.67 -0.67 -1.35; N 0.25 1.80 1.46; N 1.68 -0.68 1.46; V -1.87 -1.08 1.41; V 0.29 0.17 -2.64; V 0.26 0.15 2.68; V -2.70 0.34 0.01; V -1.05 -2.51 0.01; V -1.11 2.56 0.06; V 1.66 -2.24 0.06; V 1.62 2.52 0.06; V 2.99 0.14 0.06; N 0.31 -3.00 -1.31; N -2.45 1.77 -1.31; N -2.51 1.81 1.38; N 0.31 -3.08 1.38"}, "the highest saddle, in r²SCAN": {"on a hop in which": "an atom of N moves 2.68 Å", "that atom's nearest atoms' distances, Å": {"V": [1.87, 1.87, 2.3, 2.3, 2.3, 2.3], "N": [2.2], "In": [2.3]}, "guest's nearest atoms' distances, Å": {"N": [2.3, 2.73, 2.73, 2.77, 2.77], "V": [2.3, 2.3, 2.39, 2.39, 2.39, 2.39]}, "guest's Bader charge, e": -0.29, "guest's Bader volume, Å³": 15.5, "guest's moment, μB": -0.02, "relaxation volume, Å³": 22.6, "atoms around the guest (x y z from it, Å)": "N 1.99 1.15 0.00; V 1.33 0.77 -1.71; V 1.33 0.77 1.71; V -0.33 -1.89 -1.42; V -0.33 -1.89 1.42; V -1.80 0.66 -1.42; V -1.80 0.66 1.42; N -0.32 -0.18 -2.71; N -0.32 -0.18 2.71; N 1.03 -2.57 0.00; N -1.71 2.18 0.00; N -1.68 -2.56 0.00; N -3.06 -0.17 0.00; V 2.39 -1.83 -1.33; V 2.39 -1.83 1.33; V -0.39 2.98 -1.33; V -0.39 2.98 1.33"}, "path": {"about": "Energies here are r²SCAN's with the quicker settings, over form A, which is the lowest with the final ones. These hops can be repeated without end, and each round advances the guest by 2.36 Å along [2 1 0] on average.", "forms": {"A": {"energy, eV": 0.0, "form": "The guest is on a site of V, 0.31 Å from its centre. Empty or shared sites: N (1.8 Å from the guest), N (1.9 Å from the guest). An atom of V (2.6 Å from the guest) lies off the sites, 2.07 Å from an atom of N."}, "B": {"energy, eV": 0.35, "form": "The guest is on a site of V, 0.16 Å from its centre. Empty or shared sites: N (1.9 Å from the guest), N (1.9 Å from the guest). An atom of V (2.6 Å from the guest) lies off the sites, 2.08 Å from an atom of N."}, "C": {"energy, eV": 1.06, "form": "The guest is on a site of V, 0.39 Å from its centre. Empty or shared sites: N (1.8 Å from the guest), N (2.3 Å from the guest). An atom of V (2.3 Å from the guest) lies off the sites, 2.09 Å from an atom of V."}, "D": {"energy, eV": 0.79, "form": "The guest is on a site of N, 0.23 Å from its centre. Empty site: N (2.5 Å from the guest)."}}, "hops": [{"from": "B", "to": "C", "in which": "an atom of V moves 1.36 Å", "top, eV": 1.82}, {"from": "C", "to": "D", "in which": "an atom of V moves 2.0 Å and the guest moves 1.71 Å", "top, eV": 1.66}, {"from": "D", "to": "D", "in which": "an atom of N moves 2.84 Å", "top, eV": 3.89}, {"from": "D", "to": "D", "in which": "an atom of N moves 2.68 Å", "top, eV": 3.88}, {"from": "D", "to": "D", "in which": "the guest moves 2.27 Å", "top, eV": 2.12}, {"from": "D", "to": "C", "in which": "an atom of V moves 2.0 Å and the guest moves 1.71 Å", "top, eV": 1.66}, {"from": "C", "to": "B", "in which": "an atom of V moves 1.36 Å", "top, eV": 1.82}]}, "notes_on_the_results": {"doubts": ["The final run for the highest saddle fell 0.02 eV into another electronic or magnetic state, and the atoms weren't relaxed again.", "The final run for another saddle fell 0.12 eV into another electronic or magnetic state, and the atoms weren't relaxed again.", "A host atom's hop limits the path, and atoms can take wrong sites well under its top. Cycles with two host atoms on wrong sites weren't tried, so the barrier is an upper bound.", "The final run for the lone guest fell 0.19 eV into another electronic or magnetic state, and the atoms weren't relaxed again.", "The host's atoms are arranged otherwise in the lowest pair than round the lone vacancy. The other methods take r²SCAN's choice for each, which may itself make their binding energies differ."]}, "run_times": ["r²SCAN relaxation of the perfect supercell, in our DFT code (128 atoms): 50 s on 16 vCPUs (AMD EPYC).", "r²SCAN single points at the full cutoff, on the fine mesh with a search for lower electronic states, and on the coarse mesh, in our DFT code, 2 runs (127 to 128 atoms): 336 to 379 s each on 32 vCPUs (AMD EPYC).", "single points in PBEsol, RPBE, optB86b-vdW, in our DFT code, 2 runs (127 to 128 atoms): 97 to 106 s each on 8 vCPUs (AMD EPYC).", "relaxations of a reference crystal or molecule in each functional, in our DFT code, 8 runs (1 to 2 atoms): 8 to 26 s each on 8 vCPUs (AMD EPYC).", "a search for forms and paths with the learned potential PET-OMat-S 1.0, which only proposes structures (127 atoms): 1,071 s on 8 vCPUs (AMD EPYC).", "a stretch of the search for the lowest path, which is many r²SCAN relaxations and elastic bands, in our DFT code (127 atoms): 436 s on one H100.", "r²SCAN single points at the full cutoff, on the fine mesh with a search for lower electronic states, and on the coarse mesh, in our DFT code, 7 runs (127 to 128 atoms): 63 to 116 s each on one H100.", "single points in PBEsol, RPBE, optB86b-vdW, in our DFT code, 2 runs (127 to 128 atoms): 34 to 191 s each on one H100.", "a search for single sites' forms with the learned potential PET-OMat-S 1.0, which only proposes structures, 2 runs (127 to 128 atoms): 62 to 530 s each on 4 vCPUs (AMD EPYC, Intel Xeon).", "r²SCAN relaxations of one site, in our DFT code, 2 runs (127 to 128 atoms): 49 to 90 s each on 8 vCPUs (AMD EPYC, AMD EPYC 9755)."]}